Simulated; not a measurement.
{"formula": "KNa2O(OH)", "space_group": "I4mm", "property": "point defect", "of": {"defect": "interstitial K"}, "method": {"name": "HSE06 supercell at one k-point, with the atoms held where r²SCAN left them after a search in PBEsol, and corrected for its size", "program": "VASP 6.6.1, with our DFT code for the band gap and the permittivities, and pydefect 0.10.1 for the correction"}, "notes": ["Charges from +1 to −1 were calculated, in a supercell of 54 atoms whose images lie 9.8 Å apart. There, at one mean-value k-point, away from Γ, VASP relaxed six defect structures with PBEsol, and then, with r²SCAN, the best at each charge that the defect held. A relaxation stops, often at its first step in the second functional, once it is predicted to gain under 4 meV more in the first or 8 meV in the second, and that gain is counted. One that runs out of steps may have up to 50 meV left. The size correction (after Kumagai and Oba) uses a static permittivity of 8.2 to 14.2 by axis.", "Only its likeliest places were calculated, so a lower one may have been missed. Only the nearest neighbours are listed, so longer bonds may be left out.", "The remaining notes are on the crystal's structure and ground state.", "The gap in r²SCAN is typically 20 to 30% too narrow, by our tests."], "caution": "Some of these results are doubtful; see the notes after them.", "values": {"host_band_gap_eV": 3.84, "stable_charges": [1, 0], "transition_levels": [{"charges": "+1/0", "above_valence_band_eV": 3.8, "below_conduction_band_eV": 0.04, "kind": "shallow donor"}]}, "structure": {"cell": {"a": 3.901, "c": 10.448}, "sites": [["K", "2a", 0, 0, 0], ["Na", "4b", 0, 0.5, 0.2416], ["O", "2a", 0, 0, 0.364], ["O", "2a", 0, 0, 0.6302], ["H", "2a", 0, 0, 0.4601]], "relaxed_in": "r²SCAN", "starting_structure": "a calculated one, made by putting other elements into a structure from the Materials Project or the Crystallography Open Database and relaxing it with the learned potential PET-OMat"}, "ground_state": {"method": "r²SCAN", "program": "our DFT code", "energy_above_hull_meV_per_atom": 41, "magnetic_order": "none"}, "notes_on_the_results": {"notes": ["VASP then ran HSE06 on two of the defect's structures and on the perfect cell, with the atoms held. Those are the states that were stable in r²SCAN or might become so, and the hybrid hasn't tested any other charge. The valence-band top is the perfect cell's highest level, moved by r²SCAN's step from its k-point to the true top, and the gap of 3.8 eV is HSE06's by our DFT code.", "As the Fermi level rises through the gap, the defect's charge goes from +1 to 0. (+1/0) is shallow: no deeper state of its electron was found, and a hydrogen-like model with a calculated band mass of 0.41 free-electron masses binds it by roughly 0.04 eV. No negative state was found to be stable in the gap.", "Counting from the valence-band top, the study from r²SCAN's energies, in the same gap, has (+1/0) shallow, about 0.04 eV from the conduction-band bottom by a hydrogen-like model.", "At a charge of +1, it has 2 H at 2.28 Å, 4 O at 2.48 to 2.58 Å, 2 K at 2.74 Å and 2 Na at 2.82 Å, and 2 K atoms have moved 0.8 Å away from it.", "A shallow level's depth isn't the hybrid's own, since the model takes its mass and permittivity from the study in r²SCAN. HSE06 often makes so wide a gap too narrow, by a few tenths of an eV or, in the widest, by over 2 eV, so levels may lie further from one edge or both than is given, and one just inside the true gap may be missed."], "on_the_method": {"known_error": "This sort of defect wasn't checked systematically, but donors' levels deeper than 0.1 eV were 0.3 eV from measured ones on average, and anion vacancies' 0.5 eV."}}, "run_times": {"this_property": ["Our DFT code, r²SCAN single point (6 atoms, 128 k-points): 5 s on 4 vCPUs (Intel Xeon).", "Our DFT code, HSE06 single point with band energies, 2 runs (6 atoms, 147 k-points): 2.6 min (bands at 2 k-points) and 2.7 min (bands at 1 k-point) on 16 vCPUs (Intel Xeon).", "Our DFT code, r²SCAN single point with band energies (6 atoms, 243 k-points, bands at 4 k-points): 5 s on 4 vCPUs (Intel Xeon).", "Our DFT code, r²SCAN DFPT Γ-point phonons, permittivity and Born charges with their ground state (6 atoms, 128 k-points, further k-points of its own for the field's response): 17 s on 4 vCPUs (Intel Xeon).", "pydefect, finite-size charge corrections, 7 runs: 2 to 3 s each on 4 vCPUs (AMD EPYC), summing to 17 s.", "Its runs, timed or not, include those on the perfect crystal, and the semilocal search for the defect's structures."]}}